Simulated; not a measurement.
{"formula": "CsGaHfCl6", "space_group": "P-31c", "property": "orbital make-up of the electronic states", "method": {"name": "r²SCAN+rVV10, with Löwdin's projections of the states", "program": "our DFT code", "known_error": "In our tests on 61 crystals, our DFT code and VASP agreed within 0.05 eV on a centre and 1 point on a share nine times in ten, but another choice of orbitals often changes a share by 10 to 60% of itself, and typically moves a centre by 0.1 eV, or by 0.3 for an early metal's d and 0.7 for a metal's p."}, "notes": ["Our DFT code projects the states on free atoms' orbitals, made orthogonal by Löwdin's method, and our own script averages over energy, so counts and shares are approximate.", "A shell's centre is the mean energy of the middle 80% of its filled states, over all its element's atoms, and its marks are the means around their 10% and 90% points. Its count includes its share of the bonds, so a formally empty shell has one too.", "Energies are from the valence-band top, and states are counted down to −17 eV. A shell may have gaps between its marks, so its centre is a mean and needn't be a level. Weight in a distant band can pull a mark far out, and the centre too.", "The shares of the highest filled and the lowest empty state are means over any states that are degenerate with them. Those within 0.3 eV can differ, since a flatter band nearby can outweigh that state.", "The rest of the states lies in shells that aren't named, such as most elements' outer s, or in no orbital, as between the atoms. Most metals' empty p shells aren't projected on, so their neighbours' counts and shares take in part of that weight.", "The empty d shell of Cs isn't projected on, so the other atoms' shares take in part of that weight.", "These states are calculated without spin–orbit coupling, which would split Cs 5p and Hf 5d.", "The remaining notes are on the crystal's structure and ground state.", "The gap of a halide in r²SCAN+rVV10 is typically 25 to 35% too narrow, by our tests."], "structure": {"cell": {"a": 7.259, "c": 13.906}, "sites": [["Cs", "2b", 0, 0, 0], ["Ga", "2c", "1/3", "2/3", 0.25], ["Hf", "2d", "2/3", "1/3", 0.25], ["Cl", "12i", 0.0501, 0.3984, 0.6478]], "relaxed_in": "r²SCAN+rVV10", "starting_structure": "a calculated one from the Alexandria database"}, "values": {"filled_shells": {"Cs 5p": {"electrons_per_atom": 6.0, "centre_eV": -6.99, "lower_mark_eV": -7.0, "upper_mark_eV": -6.6}, "Ga 4s": {"electrons_per_atom": 2.0, "centre_eV": -2.2, "lower_mark_eV": -4.7, "upper_mark_eV": 0.0}, "Ga 4p": {"electrons_per_atom": 0.8, "centre_eV": null, "lower_mark_eV": null, "upper_mark_eV": -1.8}, "Hf 5d": {"electrons_per_atom": 2.4, "centre_eV": null, "lower_mark_eV": null, "upper_mark_eV": -2.3}, "Cl 3p": {"electrons_per_atom": 5.4, "centre_eV": -2.45, "lower_mark_eV": -3.9, "upper_mark_eV": -1.4}}, "shares_within_0.3_eV_of_the_valence_band_top_percent": {"Cl 3p": 47, "Ga 4s": 46, "Hf 5d": 5, "the rest": 2}, "shares_within_0.3_eV_of_the_conduction_band_bottom_percent": {"Hf 5d": 74, "Cl 3p": 16, "Ga 4p": 4, "the rest": 7}, "shares_of_the_highest_filled_state_percent": {"Cl 3p": 48, "Ga 4s": 46, "Hf 5d": 4, "the rest": 2}, "shares_of_the_lowest_empty_state_percent": {"Hf 5d": 72, "Cl 3p": 13, "Ga 4p": 6, "the rest": 9}}, "ground_state": {"method": "r²SCAN+rVV10", "program": "our DFT code", "energy_above_hull_meV_per_atom": 93, "magnetic_order": "none"}, "notes_on_the_results": {"notes": ["Part of Ga 4p lies far down, among the s bands, which pull its lower mark down to −14.7 eV, and can pull its centre too, which comes out at −5.21 eV, so neither is given as a value.", "Part of Hf 5d lies far down, among the s bands, which pull its lower mark down to −14.7 eV, and can pull its centre too, which comes out at −4.53 eV, so neither is given as a value.", "The highest energy at which Cs 5p holds most of the states is −6.95 eV, and the next band begins 2.15 eV above that."]}, "run_times": {"this_property": ["Our DFT code, r²SCAN+rVV10 single point with density of states (18 atoms, 48 k-points, 324-point k-mesh for the density of states): 54 s on 16 vCPUs (Intel Xeon)."]}}